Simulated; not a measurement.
{"material": "amorphous Ta₆₅Zr₂₇Si₈ oxide", "nominal_atomic_percent": {"O": 69.92, "Si": 2.41, "Ta": 19.55, "Zr": 8.12}, "how_its_cells_were_made": "The learned potential PET-MAD-S 1.6 cooled 6 melts of about 102 atoms (starting temperature 4100 to 4500 K) at 91 to 99 K/ps, with its pressure corrected to DFT's, to 45% of their starting temperature, and then to 300 K in a few ps. VASP, in r²SCAN+rVV10 without spin, then relaxed each glass's atoms and volume at 0 K. Springs kept the hot anions from pairing. So fast a quench leaves more disorder than a real glass has, and the composition may really crystallise or unmix.", "cell": "Number 4 of 6. One cell's values scatter about the glass's.", "atoms_in_the_cell": {"O": 72, "Si": 3, "Ta": 20, "Zr": 8}, "structure": {"method": "A learned potential's quench, last relaxed in r²SCAN+rVV10 by our DFT code.", "cubic_cell_side_angstrom": 11.371, "positions_angstrom": {"O": [[1.45, 8.96, 0.85], [0.72, 8.46, 7.43], [4.97, 2.29, 9.75], [9.78, 0.55, 4.64], [3.48, 10.67, 1.66], [6.54, 4.81, 1.36], [10.16, 3.78, 9.32], [2.05, 2.12, 9.77], [1.82, 6.22, 7.08], [8.51, 4.92, 2.72], [1.95, 10.62, 9.55], [4.08, 5.79, 2.38], [1.61, 4.87, 9.94], [7.59, 6.18, 4.97], [3.37, 8.7, 7.99], [8.07, 1.96, 2.5], [9.33, 1.98, 6.82], [4.77, 5.34, 9.98], [3.98, 4.17, 4.52], [10.1, 6.95, 5.64], [1.19, 11.11, 3.13], [7.97, 3.81, 8.02], [2.76, 0.37, 7.4], [7.45, 1.21, 8.26], [3.04, 8.11, 2.7], [5.32, 10.23, 3.67], [5.23, 10.7, 7.37], [9.39, 8.87, 8.61], [2.42, 2.62, 5.94], [8.23, 2.08, 10.49], [5.25, 5.35, 6.73], [11.31, 3.35, 0.88], [0.05, 2.39, 3.79], [1.51, 4.1, 2.59], [5.52, 7.53, 3.62], [10.34, 9.89, 3.1], [5.93, 0.7, 0.71], [10.4, 10.27, 11.11], [2.63, 1.91, 2.22], [7.9, 10.4, 2.31], [3.81, 4.1, 0.57], [0.77, 0.6, 5.79], [7.44, 10.52, 10.32], [10.66, 1.0, 9.13], [4.67, 10.66, 10.1], [5.99, 8.28, 6.58], [8.09, 7.46, 2.45], [6.42, 6.93, 0.25], [1.51, 6.42, 1.12], [2.99, 4.13, 7.96], [5.23, 2.54, 6.71], [8.02, 6.58, 7.75], [3.27, 6.75, 4.88], [7.18, 3.36, 4.75], [1.43, 9.28, 4.91], [8.7, 7.91, 11.31], [5.39, 2.78, 2.65], [0.36, 3.54, 7.22], [5.9, 9.11, 1.31], [6.76, 0.37, 5.45], [10.24, 9.55, 5.99], [9.99, 5.79, 0.73], [1.04, 0.67, 0.53], [3.32, 0.48, 4.8], [7.39, 9.24, 4.76], [3.9, 9.34, 5.43], [8.09, 5.38, 10.46], [10.94, 5.89, 3.2], [10.64, 6.16, 8.27], [9.86, 4.17, 5.21], [3.71, 7.45, 0.24], [10.4, 0.83, 1.83]], "Si": [[4.01, 6.98, 3.49], [2.43, 7.75, 1.17], [2.39, 1.03, 5.98]], "Ta": [[0.79, 2.15, 2.12], [4.97, 10.54, 0.63], [4.0, 3.83, 6.33], [10.38, 8.02, 7.21], [8.07, 6.14, 0.98], [5.79, 10.04, 5.58], [11.27, 10.45, 4.72], [9.17, 2.19, 8.86], [4.9, 5.88, 0.36], [1.03, 4.99, 8.21], [0.98, 0.71, 10.02], [6.63, 6.57, 6.49], [9.43, 5.69, 4.36], [6.87, 8.83, 2.98], [9.0, 0.38, 2.93], [8.92, 9.42, 10.36], [7.06, 3.47, 2.89], [3.7, 10.43, 8.44], [0.19, 5.18, 1.56], [8.91, 5.19, 8.87]], "Zr": [[7.17, 2.02, 6.35], [3.55, 3.66, 2.6], [2.47, 8.0, 6.28], [10.95, 2.47, 5.74], [0.18, 10.34, 1.44], [3.13, 10.27, 3.66], [6.51, 1.11, 10.1], [3.53, 3.67, 9.95]]}}, "density": {"method": "The volume that VASP's r²SCAN+rVV10 gave after the learned potential's quench.", "known_error": "It was 4% from the measured density (root mean square) in 45 oxide glasses and dense films.", "g_per_cm3": 6.31}, "thermal_conductivity": {"method": "Calculated by the harmonic theory of Allen and Feldman, in r²SCAN+rVV10 without spin, by our plane-wave PAW DFT code. That relaxed the cell's atoms again at its volume, to 0.003 eV/Å, and found its force constants by perturbation theory, at 500 eV and Γ. They were interpolated to 4×4×4 wavevectors, with the long-ranged forces of the Born charges. A mode's diffusivity sums its couplings to the others by the heat flux, and we gave that sum's delta function a Gaussian's standard deviation of 1.1 meV, which is four spacings of the lower half of the modes. The modes have Bose–Einstein statistics, and the structure is frozen at every temperature. Anharmonicity, the long free paths of sound waves, any electrons' heat and a film's interfaces are left out.", "known_error": "It usually reads low, and it failed its check on films. For about 55 bulk oxide glasses at room temperature, it gave a median 0.8 of the measured value, and 0.65 to 1.1 for eight in ten. About a quarter of those were measured as diffusivities, which we multiplied by our own heat capacities. For 19 oxide and nitride films the median was 0.8 too, but that range was 0.5 to 1.6, and it predicted the changes between one laboratory's films no better than assuming none. In–Zn and In–Ga–Zn oxides read 0.45 to 0.75, and no oxide of Hf or Zr could be checked. Other temperatures are nearly unchecked, and the cold values can be much lower still, as Si₃N₄'s was at 100 K.", "cautions": ["Some of these results are doubtful; see the notes after them."], "at_300_k_w_per_m_k": 0.679, "along_x_y_and_z_at_300_k_w_per_m_k": [0.72, 0.687, 0.631], "by_temperature_w_per_m_k": {"100 K": 0.373, "150 K": 0.491, "200 K": 0.573, "250 K": 0.634, "300 K": 0.679, "400 K": 0.741, "500 K": 0.777, "600 K": 0.8}, "notes_on_the_results": {"cautions": ["In this cell, some interpolated modes away from Γ are imaginary, and are left out."]}}, "dielectric_response": {"method": "Perturbation theory in r²SCAN+rVV10 by our DFT code, on a shifted 2×2×2 mesh, with the ions' part from the harmonic modes at Γ. One soft mode can dominate that part in a cell.", "known_error": "These weren't themselves checked against measurements. In 356 oxide cells both constants were a median 2% above those of a method in VASP, whose static constant erred by about 25% against measured oxides. That one was 1.6 to 1.8 times too high for five of nine films with much La or Zr, and only 0.4 to 0.6 of the four highest measured constants, those of Nb₂O₅, SrTa₂O₆, LaLuO₃ and a bismuth borate.", "electronic_dielectric_constant": 3.92, "static_dielectric_constant": 14.4, "mean_born_charges_e": {"O": -2.34, "Si": 3.73, "Ta": 5.65, "Zr": 5.49}}, "run_times": ["r²SCAN+rVV10 relaxation, perturbation theory with a field and Allen–Feldman sums in our DFT code (103 atoms): 580 s on 16 vCPUs (AMD EPYC)."]}